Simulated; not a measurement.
{"formula": "Lu2ReB6", "space_group": "Pbam", "property": "electric field gradients and quadrupole couplings", "method": {"name": "r²SCAN", "program": "dft", "known_error": "In our tests on 74 crystals, 83 quadrupole couplings of various elements lay typically 10% from the measured ones, and within 25% four times in five, though small ones can be far off."}, "notes": ["The gradients are for atoms at rest. Vzz is the tensor's principal value of largest size. A coupling is the size of eQVzz/h, for the isotope's tabulated quadrupole moment Q (Stone, IAEA, INDC(NDS)-0833, 2021). A site's number counts its element's sites in the structure's order. The gradients are calculated with harder PAW data than usual, which can change the gradients at elements other than Re by about a tenth.", "Spin–orbit coupling is left out, which can move the gradients at and beside Lu and Re. In our tests it moved some heavy elements' by next to nothing, and Bi's in Bi₂Se₃ by over half."], "caution": "Some of these results are doubtful; see the notes after them.", "structure": {"cell": {"a": 9.041, "b": 11.381, "c": 3.596}, "sites": [["Lu", "4g", 0.0568, 0.1296, 0], ["Lu", "4g", 0.1776, 0.4138, 0], ["Re", "4g", 0.1388, 0.6795, 0], ["B", "4h", 0.0194, 0.288, 0.5], ["B", "4h", 0.0529, 0.5664, 0.5], ["B", "4h", 0.0993, 0.9723, 0.5], ["B", "4h", 0.1304, 0.8157, 0.5], ["B", "4h", 0.2068, 0.2354, 0.5], ["B", "4h", 0.2493, 0.0803, 0.5]], "relaxed_in": "r²SCAN", "starting_structure": "a calculated one from the Materials Project"}, "values": {"sites": {"Lu1": {"Vzz_1e21_V_per_m2": 6.36, "asymmetry": 0.58, "isotope": "175Lu", "quadrupole_coupling_size_MHz": 536, "highest_NQR_line_MHz": 111}, "Lu2": {"Vzz_1e21_V_per_m2": -7.5, "asymmetry": 0.96, "isotope": "175Lu", "quadrupole_coupling_size_MHz": 633, "highest_NQR_line_MHz": 122}, "Re": {"Vzz_1e21_V_per_m2": 10.3, "asymmetry": 0.04, "Vzz_axis": "at 77° to its shortest bond (to B)", "isotope": "187Re", "quadrupole_coupling_size_MHz": 484, "highest_NQR_line_MHz": 145}, "B1": {"Vzz_1e21_V_per_m2": -0.53, "asymmetry": 0.1, "isotope": "11B", "quadrupole_coupling_size_MHz": 0.521, "highest_NQR_line_MHz": 0.261}, "B2": {"Vzz_1e21_V_per_m2": -0.79, "asymmetry": 0.43, "isotope": "11B", "quadrupole_coupling_size_MHz": 0.772, "highest_NQR_line_MHz": 0.397}, "B3": {"Vzz_1e21_V_per_m2": -0.64, "asymmetry": 0.58, "isotope": "11B", "quadrupole_coupling_size_MHz": 0.627, "highest_NQR_line_MHz": 0.33}, "B4": {"Vzz_1e21_V_per_m2": -0.73, "asymmetry": 0.69, "isotope": "11B", "quadrupole_coupling_size_MHz": 0.718, "highest_NQR_line_MHz": 0.387}, "B5": {"Vzz_1e21_V_per_m2": -0.69, "asymmetry": 0.82, "isotope": "11B", "quadrupole_coupling_size_MHz": 0.676, "highest_NQR_line_MHz": 0.374}, "B6": {"Vzz_1e21_V_per_m2": -0.49, "asymmetry": 0.06, "isotope": "11B", "quadrupole_coupling_size_MHz": 0.48, "highest_NQR_line_MHz": 0.24}}}, "ground_state": {"method": "r²SCAN", "program": "dft", "energy_above_hull_meV_per_atom": 0, "magnetic_order": "none"}, "notes_on_the_results": {"notes": ["Among the atoms of Re, Vzz lies along 2 different directions.", "By Löwdin's projections, Re's d orbitals hold 5.80 electrons, and dxy + dx²−y² − (dxz + dyz)/2 − dz² is +0.01, with z along the axis of Vzz. These counts move charge from anions to cations, so they compare only between sites with like neighbours, and to about 0.03 electron. A positive imbalance makes Vzz more positive, but uneven p orbitals, which aren't counted, often outweigh it.", "At Lu1, Lu2, B1, B2, B3, B4, B5 and B6, a coarser mesh of k-points may change the gradient by up to a quarter, or by 0.04 × 10²¹ V/m² where it is small.", "Where the asymmetry is near 1, Vzz's sign and axis say little."]}, "run_times": {"this_property": ["r²SCAN single point with electric field gradients, 2 runs (36 atoms, 800 eV cutoff): 59 s (144 k-points) and 79 s (280 k-points) on 16 vCPUs (AMD EPYC).", "r²SCAN single point (36 atoms, 240 k-points): 59 s on 16 vCPUs (AMD EPYC).", "Together these used 53 vCPU-minutes."]}}